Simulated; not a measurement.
{"formula": "Fe6O5F7", "space_group": "C2", "property": "a calculation that gave no result", "of": {"calculation": "the spins' linear response", "settings": {"transition": "Curie", "functional": "r2SCAN"}}, "method": {"name": "the spins' linear response, for the crystal as relaxed in r²SCAN+U (U = 2.5 eV on Fe)", "program": "dft"}, "notes": ["The remaining notes are on the crystal's structure and ground state.", "In our tests on five chlorides and bromides, the gap in r²SCAN with a U was up to 1.5 eV too narrow. We have tested no fluoride, whose gap may be several eV too narrow.", "r²SCAN+U can choose the wrong magnetic order, or give one to a crystal that really has none."], "structure": {"cell": {"a": 6.475, "b": 6.797, "c": 9.166, "beta": 90.49}, "sites": [["Fe", "2a", 0, 0, 0], ["Fe", "2b", 0, 0.5337, 0.5], ["Fe", "4c", 0.0122, 0.0385, 0.6548], ["Fe", "4c", 0.0347, 0.544, 0.1591], ["O", "2a", 0, 0.7243, 0], ["O", "4c", 0.1808, 0.034, 0.8352], ["O", "4c", 0.1994, 0.0374, 0.4964], ["F", "2a", 0, 0.3348, 0], ["F", "4c", 0.0078, 0.3348, 0.3156], ["F", "4c", 0.0069, 0.7384, 0.3193], ["F", "4c", 0.2138, 0.0288, 0.1651]], "relaxed_in": "r²SCAN+U (U = 2.5 eV on Fe)", "starting_structure": "a calculated one from the Materials Project"}, "ground_state": {"method": "r²SCAN+U", "program": "dft", "energy_above_hull_meV_per_atom": 34, "magnetic_order": "ferrimagnetic"}, "notes_on_the_results": {"notes": ["The calculation in r²SCAN gave no ordering temperature. The response leaves out the U with which the crystal was relaxed. In this calculation its electrons settled in a metallic state, which is probably not their lowest, so there are no values."]}, "run_times": {"this_calculation": ["r²SCAN single point (18 atoms, 72 k-points, spin-polarised, light settings): 45 s on 4 vCPUs (AMD EPYC)."]}}